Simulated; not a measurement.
{"formula": "SiC", "space_group": "P6_3mc", "property": "Raman spectrum", "method": {"name": "harmonic modes at Γ, from force constants, Born charges and Raman tensors by perturbation theory in r²SCAN, with Placzek's formula for a powder's areas at 532 nm and 300 K, off resonance", "program": "The DFT code, with our own scripts for the modes, their symmetries and their areas", "known_error": "In our tests on 40 insulators, half of 110 measured Raman lines were met within 1.4%, and nine in ten within 7%; the line of largest area was the one that is measured strongest in 8 of 10 crystals (whose spectra we took from memory), and no efficiency was set against a measured one."}, "notes": ["Strongest means of largest area. Widths aren't calculated, and a narrow line may stand taller.", "Only a few kinds of bond are examined in naming a mode's motion, so it may also stretch others.", "The remaining notes are on the crystal's structure and ground state.", "The gap in r²SCAN is typically 20 to 30% too narrow, by our tests."], "caution": "Some of these results are doubtful; see the notes after them.", "structure": {"cell": {"a": 3.079, "c": 20.137}, "sites": [["Si", "2a", 0, 0, 0], ["Si", "2b", "1/3", "2/3", 0.1249], ["Si", "2b", "1/3", "2/3", 0.3751], ["Si", "2b", "1/3", "2/3", 0.75], ["C", "2a", 0, 0, 0.0938], ["C", "2b", "1/3", "2/3", 0.2186], ["C", "2b", "1/3", "2/3", 0.4688], ["C", "2b", "1/3", "2/3", 0.844]], "relaxed_in": "r²SCAN", "starting_structure": "a measured one from the Crystallography Open Database"}, "values": {"lines_allowed_by_symmetry": 22, "strongest_line_cm-1": 792, "strongest_line_percent_of_area": 31, "strongest_line_efficiency_1e-9_per_cm_per_sr": 45, "total_efficiency_1e-9_per_cm_per_sr": 140, "lines": [{"frequency_cm-1": 115, "symmetry": "E2", "area_percent_of_strongest": "<1", "kinetic_energy_and_motion": "Si 71%, C 29%"}, {"frequency_cm-1": 118, "symmetry": "E2", "area_percent_of_strongest": 17, "kinetic_energy_and_motion": "Si 71%, C 29%"}, {"frequency_cm-1": 202, "symmetry": "E1", "area_percent_of_strongest": "<1", "kinetic_energy_and_motion": "Si 73%, C 27%"}, {"frequency_cm-1": 206, "symmetry": "E1", "area_percent_of_strongest": 1, "kinetic_energy_and_motion": "Si 73%, C 27%"}, {"frequency_cm-1": 253, "symmetry": "E2", "area_percent_of_strongest": "<1", "kinetic_energy_and_motion": "Si 74%, C 26%"}, {"frequency_cm-1": 257, "symmetry": "E2", "area_percent_of_strongest": "<1", "kinetic_energy_and_motion": "Si 74%, C 26%"}, {"frequency_cm-1": 272, "symmetry": "E1", "area_percent_of_strongest": 3, "kinetic_energy_and_motion": "Si 75%, C 25%"}, {"frequency_cm-1": 407, "symmetry": "A1", "area_percent_of_strongest": 1, "kinetic_energy_and_motion": "Si 76%, C 24%"}, {"frequency_cm-1": 412, "symmetry": "A1", "area_percent_of_strongest": "<1", "kinetic_energy_and_motion": "Si 75%, C 25%"}, {"frequency_cm-1": 618, "symmetry": "A1", "area_percent_of_strongest": "<1", "kinetic_energy_and_motion": "Si 100%"}, {"frequency_cm-1": 769, "symmetry": "E1", "area_percent_of_strongest": "<1", "kinetic_energy_and_motion": "C 74%, Si 26%; stretches Si–C"}, {"frequency_cm-1": 770, "symmetry": "E2", "area_percent_of_strongest": 28, "kinetic_energy_and_motion": "C 74%, Si 26%; stretches Si–C"}, {"frequency_cm-1": 777, "symmetry": "E2", "area_percent_of_strongest": "<1", "kinetic_energy_and_motion": "C 75%, Si 25%; stretches Si–C"}, {"frequency_cm-1": 782, "symmetry": "E1", "area_percent_of_strongest": "<1", "kinetic_energy_and_motion": "C 73%, Si 27%; stretches Si–C"}, {"frequency_cm-1": 786, "symmetry": "E1", "area_percent_of_strongest": "<1", "kinetic_energy_and_motion": "C 73%, Si 27%; stretches Si–C"}, {"frequency_cm-1": 792, "symmetry": "A1", "area_percent_of_strongest": 100, "kinetic_energy_and_motion": "C 70%, Si 30%; stretches Si–C"}, {"frequency_cm-1": 794, "symmetry": "E2", "area_percent_of_strongest": 25, "kinetic_energy_and_motion": "C 71%, Si 29%; stretches Si–C"}, {"frequency_cm-1": 795, "symmetry": "E2", "area_percent_of_strongest": 72, "kinetic_energy_and_motion": "C 71%, Si 29%; stretches Si–C"}, {"frequency_cm-1": 800, "symmetry": "E1", "area_percent_of_strongest": 63, "kinetic_energy_and_motion": "C 70%, Si 30%; stretches Si–C"}, {"frequency_cm-1": 845, "symmetry": "A1", "area_percent_of_strongest": "<1", "kinetic_energy_and_motion": "C 100%; stretches Si–C"}, {"frequency_cm-1": 925, "symmetry": "A1", "area_percent_of_strongest": 1, "kinetic_energy_and_motion": "C 75%, Si 25%; stretches Si–C"}, {"frequency_cm-1": 929, "symmetry": "A1", "area_percent_of_strongest": 2, "kinetic_energy_and_motion": "C 76%, Si 24%; stretches Si–C"}], "optical_modes_by_where_symmetry_allows_them": {"Raman": "8E2", "Raman and infrared": "7A1 + 7E1", "neither Raman nor infrared": "8B1"}, "mean_electronic_permittivity": 6.59}, "measured": ["Measured on SiC (phase not stated): electronic permittivity 6.7 (approximate)."], "ground_state": {"method": "r²SCAN", "program": "dft", "energy_above_hull_meV_per_atom": 0, "magnetic_order": "none"}, "notes_on_the_results": {"notes": ["The line at 795 cm⁻¹ is 72% as strong as the strongest, so the calculation's error could make them change places.", "In the vibration at 792 cm⁻¹, with the largest move of an atom taken as 0.1 Å, the first-order changes of length include −0.05 to +0.14 Å for Si–C (1.88 to 1.89 Å long).", "Polar modes are given at their transverse frequencies, with only the Raman area that is scattered within about 15 cm⁻¹ of those. Their longitudinal and oblique waves scatter at other frequencies, up to 978 cm⁻¹, and are left out of the lines, the total and the shares.", "A separate calculation of its harmonic spectrum, by frozen waves, found no imaginary mode at its own wavevectors.", "The remaining notes are on the crystal's structure and ground state.", "One structure of this formula that might lie lower, SiC (a second form in space group R3m, with 98 atoms in its primitive cell), went uncalculated, so the energy above the hull may be too low."]}, "run_times": {"this_property": ["r²SCAN DFPT Γ-point phonons, permittivity and Born charges with their ground state (16 atoms, 128 k-points, further k-points of its own for the field's response): 30 s on 16 vCPUs (AMD EPYC).", "r²SCAN DFPT Raman tensors and χ⁽²⁾ with their ground state (16 atoms, 25 k-points, 338-point k-mesh for the density and further k-points of its own for the field's response): 47 s on 16 vCPUs (AMD EPYC).", "Together these used 21 vCPU-minutes."]}}